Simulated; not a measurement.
{"formula": "AgBiNiTe3", "space_group": "Pnma", "property": "plasma frequency and Fermi velocity", "method": {"name": "r²SCAN+rVV10", "program": "The DFT code and BoltzTraP2 26.3.1", "known_error": "In our tests on 28 metals, its plasma frequencies missed the measured ones by 13% in the median and were mostly too high, most of all in the magnets Fe and FeSn, at 1.7 and 2.6 times the measured."}, "notes": ["BoltzTraP2 interpolated the bands from 1065 irreducible k-points. The sums over the Fermi surface are at 300 K, without spin–orbit coupling. The plasma frequency is Drude's, unscreened. All electrons are taken to have one mean free path λ, which isn't calculated. Correlations that make electrons heavier are left out.", "The remaining notes are on the crystal's structure and ground state.", "r²SCAN+rVV10 puts Cu's and Ag's filled d levels too high, so such a compound's gap is typically 0.6 to 1.1 eV too narrow, and can close."], "structure": {"cell": {"a": 14.305, "b": 8.217, "c": 5.283}, "sites": [["Ag", "4c", 0.2355, 0.25, 0.4906], ["Bi", "4c", 0.4236, 0.25, 0.1673], ["Ni", "4a", 0, 0, 0], ["Te", "4c", 0.0606, 0.25, 0.77], ["Te", "8d", 0.15, 0.5157, 0.2427]], "relaxed_in": "r²SCAN+rVV10", "starting_structure": "a calculated one from the Open Quantum Materials Database"}, "values": {"plasma_frequency_eV": 1.66, "rms_fermi_velocity_1e5_m_per_s": 3.58, "resistivity_times_mean_free_path_1e-16_ohm_m2": 73.2, "lowest_plasma_frequency_eV": 1.24, "highest_plasma_frequency_eV": 2.04, "resistivity_times_mean_free_path_along_best_axis_1e-16_ohm_m2": 50.5, "resistivity_times_mean_free_path_along_worst_axis_1e-16_ohm_m2": 103}, "ground_state": {"method": "r²SCAN+rVV10", "program": "dft", "energy_above_hull_meV_per_atom": 84, "magnetic_order": "none"}, "notes_on_the_results": {"notes": ["The plasma frequency is 2.04 eV along b, 1.60 along a and 1.24 along c, with a root mean square of 1.66. On their own k-mesh, these sums have 0.21 states per eV and atom at the Fermi level.", "The resistivity times λ is 50.5 × 10⁻¹⁶ Ω m² along b, 87.3 along a and 103 along c, with a harmonic mean of 73.2.", "The remaining notes are on the crystal's structure and ground state.", "The crystal's relaxation began in space group P2_12_12_1 with 24 atoms in the primitive cell, and ended within 0.03 Å of the higher symmetry of space group Pnma.", "Spin–orbit coupling takes the ground state's density of states at the Fermi level from 0.22 to 0.29 per eV per atom."]}, "run_times": {"this_property": ["r²SCAN+rVV10 single point with band energies, 10 runs (24 atoms, 80 k-points): from 63 s (bands at 36 k-points) to 9.6 min (bands at 440 k-points) on 16 vCPUs (Intel Xeon), summing to 60 min.", "BoltzTraP2, band interpolation and Boltzmann transport, 5 runs (24 atoms): from 2 s (8 bands, 36 irreducible k-points) to 9 s (10 bands, 1,065 irreducible k-points) on 4 vCPUs, summing to 22 s.", "Together these used 16 vCPU-hours."]}}